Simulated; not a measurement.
{"formula": "BNH2Br2", "space_group": "Cmc2_1", "property": "orbital make-up of the electronic states", "method": {"name": "r²SCAN+rVV10, with Löwdin's projections of the states", "program": "our DFT code", "known_error": "In our tests on 61 crystals, our DFT code and VASP agreed within 0.05 eV on a centre and 1 point on a share nine times in ten, but another choice of orbitals often changes a share by 10 to 60% of itself, and typically moves a centre by 0.1 eV, or by 0.3 for an early metal's d and 0.7 for a metal's p."}, "notes": ["Our DFT code projects the states on free atoms' orbitals, made orthogonal by Löwdin's method, and our own script averages over energy, so counts and shares are approximate.", "A shell's centre is the mean energy of the middle 80% of its filled states, over all its element's atoms, and its marks are the means around their 10% and 90% points. Its count includes its share of the bonds, so a formally empty shell has one too.", "What a shell has below the lowest energy that is counted, as in the 2s bands of N, O and F, is left out, so its count can be short.", "Energies are from the valence-band top, and states are counted down to −12 eV. A shell may have gaps between its marks, so its centre is a mean and needn't be a level. Weight in a distant band can pull a mark far out, and the centre too.", "The shares of the highest filled and the lowest empty state are means over any states that are degenerate with them. Those within 0.3 eV can differ, since a flatter band nearby can outweigh that state.", "These states are calculated without spin–orbit coupling, which would split Br 4p.", "The remaining notes are on the crystal's structure and ground state.", "The gap in r²SCAN+rVV10 is typically 20 to 30% too narrow, by our tests."], "caution": "Some of these results are doubtful; see the notes after them.", "structure": {"cell": {"a": 12.804, "b": 6.608, "c": 4.668}, "sites": [["B", "4a", 0, 0.1144, 0], ["N", "4a", 0, 0.093, 0.3394], ["H", "8b", 0.0632, 0.1731, 0.4145], ["Br", "8b", 0.132, 0.2642, 0.8915]], "relaxed_in": "r²SCAN+rVV10", "starting_structure": "a calculated one from the Alexandria database"}, "values": {"filled_shells": {"B 2p": {"electrons_per_atom": 1.4, "centre_eV": -4.55, "lower_mark_eV": -7.9, "upper_mark_eV": -2.5}, "N 2p": {"electrons_per_atom": 4.1, "centre_eV": -6.95, "lower_mark_eV": -8.5, "upper_mark_eV": -3.1}, "H 1s": {"electrons_per_atom": 0.4, "centre_eV": -7.09, "lower_mark_eV": -8.2, "upper_mark_eV": -2.9}, "Br 4p": {"electrons_per_atom": 5.2, "centre_eV": -1.58, "lower_mark_eV": -3.9, "upper_mark_eV": -0.5}}, "shares_within_0.3_eV_of_the_valence_band_top_percent": {"Br 4p": 99}, "shares_within_0.3_eV_of_the_conduction_band_bottom_percent": {"H 1s": 22, "Br 4p": 15, "B 2p": 11, "N 2p": 4, "the rest": 48}, "shares_of_the_highest_filled_state_percent": {"Br 4p": 100}, "shares_of_the_lowest_empty_state_percent": {"H 1s": 25, "Br 4p": 11, "B 2p": 11, "N 2p": 5, "the rest": 48}}, "ground_state": {"method": "r²SCAN+rVV10", "program": "our DFT code", "energy_above_hull_meV_per_atom": 44, "magnetic_order": "none"}, "notes_on_the_results": {"notes": ["The rest of the states lies in shells that aren't named, such as most elements' outer s, or in no orbital, as between the atoms. At the conduction-band bottom it is so large that the named shells are a poor description."]}, "run_times": {"this_property": ["Our DFT code, r²SCAN+rVV10 single point with density of states (12 atoms, 150 k-points, 1,200-point k-mesh for the density of states): 28 s on 16 vCPUs (Intel Xeon)."]}}